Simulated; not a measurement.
{"formula": "C12H10Mn2N4O10", "space_group": "P2_1/c", "property": "magnetic ground state among collinear orders", "method": {"name": "r²SCAN+rVV10", "program": "dft", "known_error": "On insulators without a U in our tests, it told rightly whether a magnet has a net moment or is an antiferromagnet in 124 of 135, missed measured ordered moments by 0.4 μB on average, and gave an order to 9 of 22 that really have none. Its competing phases and elements may have used any of our builds. Put on one zero, their energies agreed within 0.13 meV per atom in nine of ten, but about one magnetic run in fifty ended in another state."}, "notes": ["The moments are spins alone, and a site's is that within a sphere whose radius is about 0.4 of its atom's shortest bond.", "Without a U, the gap in r²SCAN+rVV10 of a compound with moments on an open d shell can be several times too narrow."], "caution": "Some of these results are doubtful; see the notes after them.", "values": {"magnetic_order": "antiferromagnetic", "kind_of_order_is_decided_in_this_method": true, "net_moment_μB_per_formula_unit": 0.0, "site_moments_μB": {"Mn": [4.15, -4.15]}, "list_of_orders": [{"order": "the ground state's order (spins opposed in all of the Mn–Mn pairs at 5.02 Å, all at 5.66 Å and all at 5.75 Å)", "energy_meV_per_magnetic_atom": -5.8}, {"order": "spins opposed in none of the Mn–Mn pairs at 5.02 Å, all at 5.66 Å and all at 5.75 Å", "energy_meV_per_magnetic_atom": -5.8}, {"order": "spins opposed in all of the Mn–Mn pairs at 5.02 Å, half at 5.66 Å and all at 5.75 Å", "energy_meV_per_magnetic_atom": -4.7}, {"order": "spins opposed in none of the Mn–Mn pairs at 5.02 Å, half at 5.66 Å and all at 5.75 Å", "energy_meV_per_magnetic_atom": -4.6}, {"order": "parallel spins", "energy_meV_per_magnetic_atom": 0}]}, "structure": {"cell": {"a": 7.373, "b": 11.158, "c": 10.814, "beta": 121.44}, "sites": [["Mn", "4e", 0.2025, 0.1745, 0.4848], ["C", "4e", 0.2058, 0.1573, 0.7735], ["C", "4e", 0.2293, 0.0728, 0.8905], ["C", "4e", 0.2509, 0.6167, 0.4746], ["C", "4e", 0.2669, 0.0516, 0.1129], ["C", "4e", 0.2698, 0.5718, 0.6004], ["C", "4e", 0.4106, 0.5477, 0.9635], ["O", "4e", 0.1353, 0.6496, 0.1126], ["O", "4e", 0.1532, 0.2368, 0.28], ["O", "4e", 0.2276, 0.5154, 0.9323], ["O", "4e", 0.244, 0.1155, 0.682], ["O", "4e", 0.4613, 0.6487, 0.9411], ["N", "4e", 0.2354, 0.5442, 0.371], ["N", "4e", 0.2426, 0.1243, 0.0067], ["H", "4e", 0.1627, 0.5982, 0.0511], ["H", "4e", 0.1881, 0.6054, 0.2051], ["H", "4e", 0.2516, 0.7119, 0.4557], ["H", "4e", 0.2774, 0.0955, 0.2059], ["H", "4e", 0.2862, 0.6313, 0.6846]], "relaxed_in": "r²SCAN+rVV10", "starting_structure": "a measured one from the Crystallography Open Database"}, "ground_state": {"method": "r²SCAN+rVV10", "program": "dft", "energy_above_hull_meV_per_atom": 176}, "notes_on_the_results": {"notes": ["By their coarse meshes of k-points, the list's energies can be several meV off.", "Its volume ends 5% smaller than in the measured structure from which it began. The calculation leaves out thermal and zero-point expansion.", "Spins are opposed in all of the Mn–Mn pairs at 5.02 Å and in all at 5.66 Å. The spins form alternating (1 0 −1) layers, 3.6 Å apart.", "This is the lowest state found from 13 collinear starts. The list's distances and energies, per Mn, are from rougher runs with fewer k-points, on the structure relaxed from parallel spins. With the two compared states relaxed and with the full k-points, this state lies 5.9 meV per Mn below parallel spins. The list leaves out further states, from −3.6 up."]}}